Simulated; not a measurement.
{"formula": "TaNbIr2Ge2", "space_group": "Pm", "property": "Bader charges", "method": {"name": "r²SCAN, with Bader's analysis of the density", "program": "our DFT code", "known_error": "In our tests on over 100 crystals, our DFT code's and VASP's mean charges of an element differed by 0.01 e in the median, and by about 0.3 e at most, in perchlorates, where our DFT code's match a calculation with all the electrons."}, "notes": ["Sites are numbered by element in the order of the structure's list, and are given only where an element's atoms differ by 0.05 e or more.", "A Bader charge is not an oxidation state: in a salt it's usually smaller, and in an alloy it also counts how the atoms share the space.", "Our own script averages the atoms' charges, and gives any maximum of the density on a bond between two like atoms of a non-metal or metalloid to those atoms.", "The values leave out spin–orbit coupling.", "The remaining notes are on the crystal's structure and ground state.", "In an intermetallic compound, boride, carbide or silicide of a transition metal, the gap in r²SCAN can be too wide as well as too narrow."], "values": {"mean_charges_e": {"Ta": 1.61, "Nb": 1.49, "Ir": -1.59, "Ge": 0.04}, "charges_of_unlike_sites_e": {"Ir1": -1.66, "Ir2": -1.55, "Ir3": -1.59, "Ir4": -1.55, "Ir5": -1.59, "Ir6": -1.62, "Ir7": -1.59, "Ir8": -1.55}, "mean_basin_volumes_Å3": {"Ta": 14.3, "Nb": 14.0, "Ir": 22.6, "Ge": 16.8}}, "structure": {"cell": {"a": 8.464, "b": 4.232, "c": 12.697, "beta": 109.47}, "sites": [["Ta", "1a", 0, 0, 0], ["Ta", "1a", 0.2501, 0, 0.5], ["Ta", "1a", 0.5001, 0, 0], ["Ta", "1b", 0.125, 0.5, 0.75], ["Nb", "1a", 0.75, 0, 0.5], ["Nb", "1b", 0.3751, 0.5, 0.25], ["Nb", "1b", 0.6251, 0.5, 0.75], ["Nb", "1b", 0.8751, 0.5, 0.25], ["Ir", "1a", 0.1876, 0, 0.8751], ["Ir", "1a", 0.4371, 0, 0.3751], ["Ir", "1a", 0.6878, 0, 0.8754], ["Ir", "1a", 0.9382, 0, 0.3753], ["Ir", "1b", 0.0623, 0.5, 0.1246], ["Ir", "1b", 0.312, 0.5, 0.6249], ["Ir", "1b", 0.5623, 0.5, 0.1244], ["Ir", "1b", 0.8132, 0.5, 0.6252], ["Ge", "1a", 0.1251, 0, 0.2501], ["Ge", "1a", 0.3749, 0, 0.75], ["Ge", "1a", 0.625, 0, 0.2498], ["Ge", "1a", 0.8753, 0, 0.75], ["Ge", "1b", 0.0004, 0.5, 0.5002], ["Ge", "1b", 0.25, 0.5, 0], ["Ge", "1b", 0.4997, 0.5, 0.4999], ["Ge", "1b", 0.7501, 0.5, 0]], "relaxed_in": "r²SCAN", "starting_structure": "a calculated one from the Open Quantum Materials Database"}, "ground_state": {"method": "r²SCAN", "program": "our DFT code", "energy_above_hull_meV_per_atom": 0, "magnetic_order": "none"}, "run_times": {"this_property": ["Our DFT code, r²SCAN single point with Bader charges (24 atoms, 100 k-points): 58 s on 16 vCPUs (AMD EPYC)."]}}